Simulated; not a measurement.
{"formula": "Sc12Ni6Al", "space_group": "Im-3", "property": "magnetic ground state among collinear orders", "method": {"name": "r²SCAN", "program": "dft", "known_error": "On metals of V to Ni other than oxides and halides in our tests, it told rightly whether a magnet has a net moment or is an antiferromagnet in 82 of 96, made strong magnets' net moments 14% too large on average, and gave moments to 13 of 22 that have no magnetic order. Its competing phases and elements may have used any of our builds. Put on one zero, their energies agreed within 0.13 meV per atom in nine of ten, but about one magnetic run in fifty ended in another state."}, "notes": ["The moments are spins alone, and a site's is that within a sphere whose radius is about 0.4 of its atom's shortest bond."], "caution": "Some of these results are doubtful; see the notes after them.", "structure": {"cell": {"a": 8.983}, "sites": [["Sc", "24g", 0, 0.1885, 0.2964], ["Ni", "12e", 0.1295, 0, 0.5], ["Al", "2a", 0, 0, 0]], "relaxed_in": "r²SCAN", "starting_structure": "a calculated one from the Alexandria database"}, "values": {"magnetic_order": "ferromagnetic", "kind_of_order_is_decided_in_this_method": false, "net_moment_μB_per_formula_unit": 2.21, "magnetisation_T": 0.071, "site_moments_μB": {"Sc": 0.06, "Ni": 0.06}, "spin_polarisation_at_fermi_level_percent": -23, "list_of_orders": [{"order": "parallel spins", "energy_meV_per_magnetic_atom": 0}, {"order": "no moments", "energy_meV_per_magnetic_atom": 2.8}]}, "ground_state": {"method": "r²SCAN", "program": "dft", "energy_above_hull_meV_per_atom": 22}, "notes_on_the_results": {"notes": ["By their coarse meshes of k-points, the list's energies can be several meV off.", "The polarisation is averaged over about 0.1 eV, and is negative since it favours the minority spin.", "The magnetic order is undecided, since the lowest states are too close to rank with confidence. One of them has no moments, and the values are for another. DFT often gives a metal weak moments that the real one lacks, so this one's may not be real.", "No state is clearly lower than this one, of those found from eight collinear starts. The list's distances and energies, per Sc or Ni atom, are from rougher runs with fewer k-points, on the structure relaxed from parallel spins. With the full k-points, and relaxed only where that promised a gain, the best other state lies 2.7 meV per Sc or Ni atom higher. One rougher run, whose opposed spins are slight within the atomic spheres, ended 1.9 meV per Sc or Ni atom above parallel spins, and isn't counted among the other states."]}}